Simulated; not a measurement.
{"formula": "Zr2Zn2Ga", "space_group": "C2/m", "property": "electric field gradients and quadrupole couplings", "method": {"name": "r²SCAN", "program": "dft", "known_error": "In our tests on 74 crystals, 83 quadrupole couplings of various elements lay typically 10% from the measured ones, and within 25% four times in five, though small ones can be far off."}, "notes": ["The gradients are for atoms at rest. Vzz is the tensor's principal value of largest size. A coupling is the size of eQVzz/h, for the isotope's tabulated quadrupole moment Q (Stone, IAEA, INDC(NDS)-0833, 2021). A site's number counts its element's sites in the structure's order."], "caution": "Some of these results are doubtful; see the notes after them.", "values": {"sites": {"Zr1": {"Vzz_1e21_V_per_m2": -6.02, "asymmetry": 0.38, "isotope": "91Zr", "quadrupole_coupling_size_MHz": 25.6, "highest_NQR_line_MHz": 7.48}, "Zr2": {"Vzz_1e21_V_per_m2": 4.97, "asymmetry": 0.92, "isotope": "91Zr", "quadrupole_coupling_size_MHz": 21.1, "highest_NQR_line_MHz": 5.67}, "Zn1": {"Vzz_1e21_V_per_m2": 2.62, "asymmetry": 0.17, "isotope": "67Zn", "quadrupole_coupling_size_MHz": 7.72, "highest_NQR_line_MHz": 2.3}, "Zn2": {"Vzz_1e21_V_per_m2": 3.51, "asymmetry": 0.81, "isotope": "67Zn", "quadrupole_coupling_size_MHz": 10.4, "highest_NQR_line_MHz": 2.83}, "Ga": {"Vzz_1e21_V_per_m2": 5.03, "asymmetry": 0.34, "Vzz_axis": "at 75° to its shortest bond (to Zn)", "isotope": "69Ga", "quadrupole_coupling_size_MHz": 20.8, "highest_NQR_line_MHz": 10.6}}}, "structure": {"cell": {"a": 10.093, "b": 4.112, "c": 9.643, "beta": 116.59}, "sites": [["Zr", "4i", 0.005, 0, 0.3214], ["Zr", "4i", 0.1815, 0, 0.0923], ["Zn", "4i", 0.3624, 0, 0.4391], ["Zn", "4i", 0.4721, 0, 0.1136], ["Ga", "4i", 0.2774, 0, 0.6678]], "relaxed_in": "r²SCAN", "starting_structure": "a calculated one from the Alexandria database"}, "ground_state": {"method": "r²SCAN", "program": "dft", "energy_above_hull_meV_per_atom": 77, "magnetic_order": "none"}, "notes_on_the_results": {"notes": ["By Löwdin's projections, Ga's p orbital along the axis of Vzz holds 1.00 electrons, and the two across it 1.09 each on average. These counts move charge from anions to cations, so they compare only between sites with like neighbours, and to about 0.03 electron. In our tests an imbalance of under 0.2 electron followed the gradient poorly.", "At Zr1, Zr2, Zn1 and Zn2, a coarser mesh of k-points may change the gradient by up to a quarter, or by 0.04 × 10²¹ V/m² where it is small.", "Where the asymmetry is near 1, Vzz's sign and axis say little."]}, "run_times": {"this_property": ["r²SCAN single point with electric field gradients, 2 runs (10 atoms): 23 s (1,080 k-points) and 36 s (2,240 k-points) on 16 vCPUs.", "r²SCAN single point (10 atoms, 540 k-points): 16 s on 16 vCPUs (AMD EPYC).", "Together these used 20 vCPU-minutes."]}}